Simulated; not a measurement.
{"formula": "YZnSn", "space_group": "P6_3/mmc", "property": "pair of antisites", "of": {"defect": "Sn and Zn on each other's sites", "charge": 0}, "method": {"name": "r²SCAN supercell, relaxed in a fixed cell", "program": "dft", "known_error": "It wasn't checked against measurement; in our tests larger cells changed it by up to 0.52 eV, and may change it by more where the two atoms aren't neighbours or leave their sites."}, "notes": ["Two nearby atoms of unlike elements, from among Sn, Y and Zn, were exchanged in a supercell of 84 atoms that repeats every 11.8 Å, and all atoms were relaxed in the fixed cell.", "An element's sites are numbered in the order in which the structure lists them.", "The values leave out spin–orbit coupling."], "structure": {"cell": {"a": 4.454, "c": 16.166}, "sites": [["Y", "2a", 0, 0, 0], ["Y", "2b", 0, 0, 0.25], ["Zn", "4f", "1/3", "2/3", 0.1611], ["Sn", "4f", "1/3", "2/3", 0.6145]], "relaxed_in": "r²SCAN", "starting_structure": "a calculated one from the Materials Project"}, "values": {"energy_to_exchange_two_nearby_atoms_eV": 1.33}, "ground_state": {"method": "r²SCAN", "program": "dft", "energy_above_hull_meV_per_atom": 0, "magnetic_order": "none"}, "notes_on_the_results": {"notes": ["The cheapest pair that stays exchanged is Sn–Zn (2.68 Å), whose exchange takes 1.33 eV.", "The mean distance to the atoms that were nearest to each site goes from 2.68 to 2.53 Å with Zn on Sn's site (2 Zn and 1 Sn) and from 2.82 to 3.00 Å with Sn on Zn's site (3 Y, 2 Zn and 2 Sn, which end at 2.60 to 3.34 Å). Those atoms are each site's nearest before the swap, and needn't be so afterwards.", "A learned potential (PET-OMat) gave DFT its first guesses, and found no other low minimum by pushing the atoms around this pair, leaving aside any in which it goes back. Also relaxed: Y1–Zn (5.76 Å), 3.22 eV higher; Y1–Zn (6.05 Å), 3.77 eV higher; Y2–Zn (5.34 Å), 3.79 eV higher. Part of that comparison is only on the relaxation's coarser k-points. Y1–Zn (3.66 Å) and Y2–Zn (2.95 Å) don't count, since on relaxing one of the two atoms goes back to its own site. Further pairs were relaxed only with that potential, which puts Sn–Y1 (3.17 Å) and Sn–Y2 (3.38 Å) higher, though it can misrank them."]}, "run_times": {"this_property": ["The learned potential PET-OMat, relaxations of a supercell with an antisite pair, 2 runs (84 atoms): 50 s (5 defect positions) and 76 s (3 defect positions) on 16 vCPUs (AMD EPYC).", "r²SCAN relaxation in a fixed cell, 8 runs (84 atoms, 18 k-points): from 2.1 min (4 steps) to 12 min (23 steps) on 16 vCPUs (AMD EPYC), summing to 39 min.", "r²SCAN single point, 2 runs (12 atoms): 16 s (126 k-points) and 41 s (700 k-points) on 4 vCPUs (AMD EPYC).", "r²SCAN single point, 2 runs (84 atoms, 100 k-points): 6.8 to 7.4 min each on 16 vCPUs (AMD EPYC).", "Together these used 15 vCPU-hours.", "Its runs, timed or not, include those on the perfect crystal."]}}